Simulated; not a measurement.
{"material": "amorphous Hf₀.₆Ti₀.₄O₂ on monolayer MoSe₂", "family": "amorphous insulators on monolayer channels", "design": {"channel": "MoSe2", "host": "Hf", "guest": "Ti", "share": 0.4, "nitrogen": 0}, "what": "one periodic stack of amorphous Hf₀.₆Ti₀.₄O₂ and monolayer MoSe₂, with two interfaces", "formula": "Hf24Mo12Ti16H8O84Se24", "method": "A stack is periodic, with one perfect trigonal prismatic sheet of 12 formula units between the two faces of a film of the insulator. The film was melted and quenched alone by the learned potential PET-MAD, with every mass set to 25 u, and four hydrogens on each face, which extra anions balance (two H₂O in an oxide). Restraints kept it within 21 Å, the anions apart, and each hydrogen on an anion near its face. That potential, with D3's dispersion, laid the sheet on the film and set the stack's height. Then r²SCAN+rVV10 relaxed its atoms for up to about eight steps at Γ, and r²SCAN at one other k-point lined up the sheet and the film's middle by the potentials at their atoms. The insulator's edges are medians over 6 cells of the glass alone, which PET-MAD quenched and r²SCAN relaxed. They are from PBE0 with 1/ε∞ of exact exchange, in one snapshot of PET-MAD's zero-point and 300 K vibrations. The sheet is cut from the 2H crystal, as r²SCAN+rVV10 relaxes that. Its edges are the free sheet's in HSE06, each moved as spin–orbit coupling moves r²SCAN's. The code is our DFT code, but for the crystal, the spin–orbit shifts and the glass's ε∞, which are VASP's.", "check_against_measurements": {"summary": "This method failed its check, against 20 barriers for holes by photoemission on MoS₂ and WS₂ of one or more layers. A change of insulator was 1.31 eV off (root mean square), where 0.5 was allowed and predicting no change gives 1.28. The values were 1.0 eV off, and the worst, one each of TiO₂ and ZnO, 2.5 eV. Three changes of channel on silica were 0.95 eV off, against 0.57. Six conduction edges by internal photoemission were from 0.4 eV too low to 1.4 eV too high. These figures are from before hydrogen was tethered to the anions in the melt. The channel's gap, which the barrier for electrons subtracts, is unchecked, as are the density, the permittivity and the bonds.", "properties": {}}, "caveats": ["The barriers rest on the dipoles of the film's faces, which the potential and the assumed amount of hydrogen set, and the standard errors leave that out. The potential feels no long-range field, and nothing keeps a film unpolarised. So a stack's barriers are for the film's middle, between faces whose own can differ by 2 eV. An insulator that is grown on a sheet may meet it quite differently, and its screening of the sheet's gap isn't included.", "A stack has a gap if r²SCAN gives it over 0.3 eV at its one k-point. The others are averaged in, and the mean is unsound if they are the majority.", "By our own rule, a cell is partly crystallised if its cations' strongest Bragg peak is over half a perfect crystal's. Glassy ones have 0.15 to 0.4 of it, and some lie between.", "The hybrid's gaps of these glasses can miss those of real films by about 2 eV either way. Silica's is 9.9 eV against a measured 8.9 (Afanas'ev and Stesmans, 2000).", "The quick quench leaves defects in some films, such as molecules of water, or silicon with under four anions."], "this_stack": {"electron_barrier_ev": 0.596, "hole_barrier_ev": 2.937, "r2scan_gap_at_one_k_point_ev": 1.443}, "mean_of_all_stacks": {"electron_barrier_ev": 0.868, "hole_barrier_ev": 2.665, "percent_with_a_gap": 100.0}, "partly_crystallised": false, "strongest_bragg_peak_of_the_cations": 0.192, "closest_pair_across_without_hydrogen": {"atoms": "Se–O", "angstrom": 2.91}, "hydrogens_on_no_anion": 0, "oxygens_with_two_or_more_hydrogens": 0, "quench_ps": 13.8, "structure_from_learned_potential": {"lattice_angstrom": [[11.46, 0.0, 0.0], [-5.73, 9.924, 0.0], [0.0, 0.0, 24.247]], "sites_fractional": [["Mo", 0.1328, 0.6399, 0.0628], ["Se", 0.799, 0.307, 0.9942], ["Se", 0.7997, 0.3066, 0.1311], ["Mo", 0.2996, 0.9731, 0.0628], ["Se", 0.9648, 0.6383, 0.995], ["Se", 0.9664, 0.6404, 0.1314], ["Mo", 0.1317, 0.1396, 0.0628], ["Se", 0.7995, 0.8058, 0.9936], ["Se", 0.799, 0.8066, 0.1306], ["Mo", 0.2997, 0.4734, 0.0625], ["Se", 0.9653, 0.1394, 0.994], ["Se", 0.9628, 0.1389, 0.1295], ["Mo", 0.4661, 0.8072, 0.0627], ["Se", 0.1331, 0.4737, 0.994], ["Se", 0.1327, 0.473, 0.1309], ["Mo", 0.4672, 0.307, 0.0625], ["Se", 0.1326, 0.9736, 0.9947], ["Se", 0.132, 0.9733, 0.1305], ["Mo", 0.6331, 0.6397, 0.0623], ["Se", 0.2985, 0.3047, 0.9952], ["Se", 0.3002, 0.3072, 0.1304], ["Mo", 0.7975, 0.9719, 0.0618], ["Se", 0.4664, 0.6405, 0.9943], ["Se", 0.4663, 0.6402, 0.1306], ["Mo", 0.6331, 0.1402, 0.0626], ["Se", 0.2996, 0.8068, 0.9946], ["Se", 0.2991, 0.8066, 0.1312], ["Mo", 0.7988, 0.4728, 0.0633], ["Se", 0.4663, 0.1396, 0.9943], ["Se", 0.4659, 0.14, 0.1307], ["Mo", 0.9653, 0.8057, 0.0625], ["Se", 0.6333, 0.4732, 0.9941], ["Se", 0.6325, 0.4737, 0.1312], ["Mo", 0.9654, 0.3069, 0.0622], ["Se", 0.6315, 0.9732, 0.994], ["Se", 0.6326, 0.9735, 0.1307], ["Ti", 0.0052, 0.5548, 0.4342], ["Ti", 0.0977, 0.3783, 0.4974], ["O", 0.8228, 0.8751, 0.746], ["Hf", 0.7521, 0.1832, 0.7109], ["O", 0.8651, 0.1005, 0.6772], ["O", 0.8952, 0.2877, 0.2851], ["O", 0.1545, 0.7315, 0.4672], ["Ti", 0.6044, 0.3627, 0.5345], ["O", 0.1517, 0.1271, 0.6429], ["Hf", 0.1504, 0.7884, 0.3078], ["O", 0.8356, 0.7896, 0.647], ["Hf", 0.3204, 0.1227, 0.6023], ["O", 0.2071, 0.1046, 0.5301], ["Hf", 0.7139, 0.9316, 0.7899], ["O", 0.6175, 0.5697, 0.7348], ["Hf", 0.5391, 0.3522, 0.722], ["O", 0.8256, 0.1447, 0.7843], ["O", 0.0215, 0.5016, 0.8382], ["O", 0.5884, 0.0566, 0.6404], ["O", 0.0361, 0.8732, 0.7154], ["O", 0.9745, 0.1926, 0.4615], ["O", 0.5935, 0.2107, 0.7401], ["O", 0.3695, 0.0116, 0.54], ["Hf", 0.2307, 0.5441, 0.6316], ["Hf", 0.877, 0.9924, 0.3884], ["O", 0.3609, 0.8609, 0.7104], ["O", 0.1235, 0.6243, 0.2653], ["O", 0.1402, 0.4816, 0.5593], ["O", 0.8618, 0.6844, 0.8137], ["O", 0.0647, 0.0055, 0.4399], ["O", 0.8623, 0.0079, 0.3063], ["Hf", 0.2283, 0.2746, 0.8304], ["O", 0.3605, 0.5185, 0.6855], ["O", 0.5448, 0.2301, 0.5911], ["O", 0.5821, 0.1882, 0.3773], ["Ti", 0.4015, 0.0163, 0.3718], ["O", 0.1281, 0.3941, 0.3292], ["O", 0.0749, 0.1431, 0.3598], ["Ti", 0.7207, 0.8463, 0.6065], ["Hf", 0.7969, 0.1999, 0.4597], ["O", 0.9507, 0.7189, 0.3193], ["O", 0.8971, 0.0019, 0.5916], ["O", 0.3568, 0.8561, 0.3394], ["O", 0.5212, 0.379, 0.4638], ["Hf", 0.1529, 0.7856, 0.6883], ["Ti", 0.514, 0.645, 0.7239], ["O", 0.2364, 0.9424, 0.637], ["Hf", 0.583, 0.0896, 0.5552], ["O", 0.4692, 0.7496, 0.4645], ["Ti", 0.2584, 0.4442, 0.3859], ["O", 0.0597, 0.2532, 0.8621], ["O", 0.1144, 0.7856, 0.8901], ["O", 0.3426, 0.3424, 0.372], ["O", 0.8003, 0.1712, 0.5485], ["O", 0.3825, 0.3368, 0.7656], ["O", 0.9434, 0.402, 0.4814], ["Ti", 0.6238, 0.8646, 0.4962], ["O", 0.1913, 0.9314, 0.3754], ["O", 0.7493, 0.4837, 0.694], ["O", 0.1217, 0.1978, 0.2343], ["O", 0.2484, 0.3624, 0.4661], ["O", 0.7871, 0.7855, 0.3819], ["O", 0.9801, 0.6628, 0.6313], ["O", 0.6766, 0.4625, 0.3518], ["O", 0.2103, 0.9316, 0.2527], ["O", 0.1817, 0.8382, 0.7807], ["Ti", 0.2054, 0.1031, 0.3797], ["Ti", 0.1757, 0.0025, 0.775], ["O", 0.1057, 0.1172, 0.745], ["O", 0.7838, 0.1029, 0.3898], ["O", 0.8603, 0.4738, 0.273], ["Hf", 0.8338, 0.692, 0.7346], ["O", 0.3307, 0.1423, 0.4399], ["Ti", 0.4529, 0.0164, 0.7576], ["Ti", 0.4923, 0.8765, 0.6588], ["Hf", 0.9748, 0.9958, 0.68], ["O", 0.3652, 0.4136, 0.8767], ["Ti", 0.0303, 0.4852, 0.3109], ["Hf", 0.0009, 0.1917, 0.2922], ["O", 0.7541, 0.9359, 0.8677], ["O", 0.1185, 0.6332, 0.3678], ["O", 0.7499, 0.5182, 0.553], ["O", 0.5928, 0.7827, 0.6694], ["Hf", 0.5037, 0.3195, 0.3843], ["Ti", 0.9115, 0.4874, 0.6815], ["O", 0.6043, 0.9005, 0.5723], ["O", 0.4049, 0.2859, 0.6636], ["O", 0.3382, 0.084, 0.7428], ["O", 0.8908, 0.3703, 0.741], ["Hf", 0.7405, 0.304, 0.32], ["O", 0.6027, 0.9877, 0.7366], ["Ti", 0.3352, 0.2788, 0.4914], ["O", 0.6189, 0.0169, 0.4802], ["O", 0.36, 0.7437, 0.6193], ["O", 0.3675, 0.6105, 0.3704], ["Hf", 0.9412, 0.2183, 0.6074], ["O", 0.8041, 0.9346, 0.4739], ["O", 0.5361, 0.7457, 0.7819], ["Hf", 0.9985, 0.0483, 0.5122], ["O", 0.2019, 0.0846, 0.8403], ["Ti", 0.8187, 0.6516, 0.3704], ["O", 0.4163, 0.3322, 0.556], ["O", 0.8907, 0.6217, 0.4328], ["O", 0.7062, 0.741, 0.5531], ["O", 0.0764, 0.2343, 0.5504], ["O", 0.8524, 0.3231, 0.642], ["O", 0.1213, 0.5864, 0.6787], ["O", 0.9801, 0.6355, 0.7374], ["O", 0.6559, 0.2549, 0.498], ["Hf", 0.879, 0.7062, 0.5764], ["Hf", 0.2109, 0.9341, 0.483], ["Hf", 0.2371, 0.2943, 0.6994], ["O", 0.3752, 0.9343, 0.4381], ["O", 0.0179, 0.8535, 0.5307], ["O", 0.4546, 0.9867, 0.8301], ["Hf", 0.9973, 0.3331, 0.8046], ["O", 0.9001, 0.4155, 0.3775], ["Hf", 0.3122, 0.7291, 0.4175], ["O", 0.1667, 0.3636, 0.7684], ["O", 0.362, 0.1474, 0.3364], ["O", 0.1773, 0.5197, 0.4411], ["O", 0.6013, 0.2198, 0.2629], ["Hf", 0.0291, 0.674, 0.824], ["O", 0.1164, 0.3425, 0.6544], ["H", 0.2897, 0.019, 0.2495], ["H", 0.6074, 0.2429, 0.2245], ["H", 0.1296, 0.1224, 0.222], ["H", 0.8658, 0.5607, 0.2759], ["H", 0.3756, 0.9211, 0.8498], ["H", 0.3616, 0.4759, 0.9021], ["H", 0.1407, 0.8795, 0.8924], ["H", 0.8288, 0.012, 0.8853]]}, "structure_after_r2scan": {"lattice_angstrom": [[11.46, 0.0, 0.0], [-5.73, 9.924, 0.0], [0.0, 0.0, 24.247]], "sites_fractional": [["Mo", 0.0948, 0.6101, 0.0631], ["Se", 0.7613, 0.2763, 0.9942], ["Se", 0.7613, 0.2768, 0.1315], ["Mo", 0.2613, 0.9428, 0.0632], ["Se", 0.928, 0.6095, 0.9944], ["Se", 0.9278, 0.6094, 0.1318], ["Mo", 0.0945, 0.1112, 0.0634], ["Se", 0.7615, 0.7764, 0.9943], ["Se", 0.7606, 0.7755, 0.1316], ["Mo", 0.2612, 0.4433, 0.0621], ["Se", 0.9274, 0.1097, 0.9946], ["Se", 0.9273, 0.1102, 0.1319], ["Mo", 0.4284, 0.7772, 0.0632], ["Se", 0.0939, 0.4435, 0.994], ["Se", 0.0951, 0.4428, 0.1314], ["Mo", 0.4284, 0.2767, 0.062], ["Se", 0.0942, 0.9447, 0.9956], ["Se", 0.0936, 0.9432, 0.1311], ["Mo", 0.595, 0.6096, 0.0626], ["Se", 0.2599, 0.275, 0.994], ["Se", 0.264, 0.2792, 0.1302], ["Mo", 0.7608, 0.9427, 0.0632], ["Se", 0.4285, 0.611, 0.9943], ["Se", 0.4279, 0.6093, 0.1311], ["Mo", 0.595, 0.1095, 0.0629], ["Se", 0.2621, 0.7765, 0.9948], ["Se", 0.2615, 0.7764, 0.1319], ["Mo", 0.7615, 0.4432, 0.0629], ["Se", 0.4278, 0.1085, 0.9941], ["Se", 0.4283, 0.1106, 0.1313], ["Mo", 0.9271, 0.7757, 0.063], ["Se", 0.5956, 0.4433, 0.9938], ["Se", 0.5943, 0.4427, 0.1311], ["Mo", 0.9276, 0.2766, 0.0629], ["Se", 0.5948, 0.9432, 0.9944], ["Se", 0.5947, 0.9433, 0.132], ["Ti", 0.0064, 0.5538, 0.4337], ["Ti", 0.1326, 0.4143, 0.5011], ["O", 0.8349, 0.8887, 0.7466], ["Hf", 0.7691, 0.2002, 0.7122], ["O", 0.8793, 0.1137, 0.6779], ["O", 0.9212, 0.2883, 0.2786], ["O", 0.1579, 0.7336, 0.4614], ["Ti", 0.613, 0.3728, 0.5345], ["O", 0.1587, 0.1434, 0.6408], ["Hf", 0.1449, 0.788, 0.3065], ["O", 0.8524, 0.8083, 0.6461], ["Hf", 0.3268, 0.1351, 0.6004], ["O", 0.2108, 0.1181, 0.5292], ["Hf", 0.7286, 0.9462, 0.7912], ["O", 0.6306, 0.5826, 0.7332], ["Hf", 0.5484, 0.3653, 0.7209], ["O", 0.839, 0.1582, 0.7855], ["O", 0.0353, 0.5159, 0.8388], ["O", 0.6082, 0.0702, 0.6388], ["O", 0.0475, 0.8848, 0.7163], ["O", 0.9658, 0.1784, 0.4538], ["O", 0.6081, 0.2269, 0.7389], ["O", 0.3733, 0.0214, 0.5389], ["Hf", 0.2548, 0.5673, 0.6328], ["Hf", 0.8889, 0.0143, 0.3873], ["O", 0.3767, 0.8847, 0.7146], ["O", 0.1193, 0.6233, 0.2589], ["O", 0.2159, 0.5351, 0.5528], ["O", 0.8685, 0.6914, 0.8122], ["O", 0.0752, 0.0135, 0.4392], ["O", 0.8784, 0.027, 0.3051], ["Hf", 0.2424, 0.2893, 0.83], ["O", 0.3757, 0.5345, 0.6853], ["O", 0.5521, 0.2373, 0.5906], ["O", 0.5874, 0.1939, 0.3811], ["Ti", 0.4066, 0.0197, 0.3683], ["O", 0.1466, 0.4009, 0.3234], ["O", 0.0876, 0.1558, 0.3597], ["Ti", 0.7319, 0.8574, 0.6033], ["Hf", 0.8146, 0.2269, 0.4584], ["O", 0.9475, 0.7219, 0.3163], ["O", 0.9068, 0.0165, 0.5885], ["O", 0.3504, 0.849, 0.3389], ["O", 0.5325, 0.3841, 0.462], ["Hf", 0.1685, 0.8011, 0.6897], ["Ti", 0.5314, 0.6621, 0.7227], ["O", 0.248, 0.9602, 0.6397], ["Hf", 0.5934, 0.1007, 0.5533], ["O", 0.4734, 0.762, 0.4607], ["Ti", 0.2671, 0.4486, 0.383], ["O", 0.0776, 0.271, 0.8627], ["O", 0.1078, 0.795, 0.8912], ["O", 0.3473, 0.3381, 0.3743], ["O", 0.806, 0.1823, 0.5491], ["O", 0.3929, 0.3522, 0.7635], ["O", 0.9709, 0.4207, 0.493], ["Ti", 0.6312, 0.8822, 0.4911], ["O", 0.1974, 0.9397, 0.3705], ["O", 0.7626, 0.4957, 0.6938], ["O", 0.1462, 0.1632, 0.237], ["O", 0.2601, 0.3736, 0.4648], ["O", 0.8033, 0.8104, 0.3816], ["O", 0.9907, 0.6762, 0.633], ["O", 0.6679, 0.5026, 0.3525], ["O", 0.2114, 0.9272, 0.2506], ["O", 0.1922, 0.851, 0.7821], ["Ti", 0.2194, 0.1159, 0.3784], ["Ti", 0.1862, 0.0144, 0.7765], ["O", 0.1208, 0.1305, 0.7436], ["O", 0.7779, 0.1144, 0.3821], ["O", 0.853, 0.448, 0.2955], ["Hf", 0.8472, 0.7041, 0.7339], ["O", 0.3348, 0.1437, 0.4402], ["Ti", 0.4699, 0.0381, 0.7612], ["Ti", 0.5102, 0.8987, 0.6645], ["Hf", 0.9866, 0.0076, 0.6801], ["O", 0.3829, 0.4199, 0.8762], ["Ti", 0.039, 0.4856, 0.3028], ["Hf", 0.0326, 0.1968, 0.2859], ["O", 0.761, 0.9375, 0.8679], ["O", 0.0985, 0.6175, 0.3621], ["O", 0.7603, 0.5253, 0.5546], ["O", 0.6089, 0.7992, 0.668], ["Hf", 0.5223, 0.333, 0.3809], ["Ti", 0.927, 0.5031, 0.6818], ["O", 0.6166, 0.91, 0.5667], ["O", 0.4144, 0.2983, 0.6623], ["O", 0.3534, 0.1012, 0.7466], ["O", 0.9075, 0.3853, 0.7415], ["Hf", 0.7581, 0.2449, 0.3288], ["O", 0.6182, 0.0042, 0.7373], ["Ti", 0.3472, 0.2874, 0.4879], ["O", 0.6324, 0.0365, 0.4757], ["O", 0.3752, 0.7699, 0.625], ["O", 0.377, 0.6145, 0.3681], ["Hf", 0.947, 0.2266, 0.6066], ["O", 0.8078, 0.9352, 0.4733], ["O", 0.5482, 0.7622, 0.7797], ["Hf", 0.0052, 0.0621, 0.5086], ["O", 0.2108, 0.0979, 0.8406], ["Ti", 0.821, 0.6678, 0.3701], ["O", 0.4258, 0.3403, 0.5538], ["O", 0.8928, 0.6186, 0.4296], ["O", 0.7193, 0.7424, 0.5552], ["O", 0.0769, 0.2557, 0.5448], ["O", 0.8675, 0.3361, 0.6428], ["O", 0.1363, 0.6026, 0.6773], ["O", 0.9946, 0.6483, 0.7378], ["O", 0.6698, 0.269, 0.4988], ["Hf", 0.8898, 0.7157, 0.5766], ["Hf", 0.2158, 0.942, 0.4817], ["Hf", 0.2462, 0.3094, 0.6977], ["O", 0.3781, 0.9399, 0.4353], ["O", 0.0308, 0.8571, 0.53], ["O", 0.4802, 0.0105, 0.8334], ["Hf", 0.0099, 0.3465, 0.8066], ["O", 0.8787, 0.3746, 0.3962], ["Hf", 0.3176, 0.7344, 0.4142], ["O", 0.1743, 0.3741, 0.7665], ["O", 0.3753, 0.1556, 0.3352], ["O", 0.1806, 0.5228, 0.4339], ["O", 0.6111, 0.1694, 0.2737], ["Hf", 0.0378, 0.6855, 0.8247], ["O", 0.1329, 0.3629, 0.6481], ["H", 0.2933, 0.9928, 0.2329], ["H", 0.6069, 0.1918, 0.2358], ["H", 0.1415, 0.0813, 0.2244], ["H", 0.8393, 0.5249, 0.2957], ["H", 0.4079, 0.9588, 0.8591], ["H", 0.4035, 0.4902, 0.9026], ["H", 0.1307, 0.8864, 0.8989], ["H", 0.8138, 0.9922, 0.8983]]}, "definitions": "The barrier for holes is the channel's valence edge less the insulator's, and that for electrons is the insulator's conduction edge less the channel's. By our own rule, the glass's valence edge passes over one filled level for every 20 anions, which in oxides usually puts it 0.2 to 0.7 eV under the highest, and with nitrogen can put it further. Its conduction edge passes over up to as many empty levels that are spread over fewer than ten atoms.", "run_times": ["r²SCAN and HSE06 on the channel in our DFT code, 2 runs (3 to 12 atoms): 10 to 58 s each on 16 vCPUs (AMD EPYC).", "melt, quench and vibrations of the glass with PET-MAD, 6 runs (105 atoms): 1,919 to 3,175 s each on 4 vCPUs (AMD EPYC).", "r²SCAN relaxation of the glass in our DFT code, 6 runs (105 atoms): 136 to 359 s each on 16 vCPUs (AMD EPYC).", "levels of the glass in our DFT code, once with HSE06 and twice with dielectric-dependent PBE0, 6 runs (105 atoms): 445 to 846 s each on 16 vCPUs (AMD EPYC, Intel Xeon).", "melt and quench of the film with PET-MAD, 16 runs (132 atoms): 1,866 to 3,560 s each on 4 vCPUs (AMD EPYC).", "relaxation of the sheet on the film with PET-MAD and D3, 16 runs (168 atoms): 516 to 724 s each on 4 vCPUs (AMD EPYC).", "r²SCAN+rVV10 relaxation of the stack in our DFT code, 16 runs (168 atoms): 108 to 250 s each on 16 vCPUs (AMD EPYC, Intel Xeon)."]}